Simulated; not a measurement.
{"fragment": "SiBrCH3", "formula": "SiCH3Br", "face": "C49-TiSi₂(021)", "about": "Part of a network of reactions for the thermal atomic layer deposition of TiSi2 on itself. The slab was cut from the crystal at rev-vdW-DF2's lattice (a = 3.537, b = 13.585, c = 3.572 Å), and is 8.6 Å thick, with its lowest 56% of atoms held and Si outermost. In rev-vdW-DF2 it had the lowest surface energy, by only 0.1%, of 34 endings of 9 low-index faces that aren't polar, each in its smallest cell, at chemical potentials midway between those of the film's equilibria with its two neighbouring solids. In rev-vdW-DF2's tests of this slab with Cl, CO and an adatom, a finer k-mesh than the energies' moved an energy of adsorption by up to 0.010 eV (0.7%), a wider cell (where the site was the same) by 0.01 eV (0.8%), and more held layers by 0.04 eV (3.3%), where the percentages are of those energies' mean size. By rev-vdW-DF2's static energies this ending would take up more Si even at the film's Si-poor limit, so a lone fragment here binds to a face that would probably be partly covered. The solid TiSi2 of a cycle's reactions is the usual form, against which this one's static energy is -0.015 eV an atom in rev-vdW-DF2. The film is taken to be this form of the crystal, though it may grow in another, or be amorphous.", "method": "Plane-wave PAW DFT. rev-vdW-DF2 made the structures and vibrations, from starts that learned potentials proposed, and r²SCAN+rVV10, optB88-vdW and RPBE are single points on those structures. optB88-vdW is close kin to rev-vdW-DF2, so their agreement shows little, and RPBE has no dispersion, so it binds large fragments too weakly. A star marks what is adsorbed. Each fragment is alone in its cell on a clean face, where a film that grows is crowded and rough. Energies are electronic, with no zero-point energy unless they say so. The slab is Ti30Si60, with its lowest 50 atoms held, in a cell of 1.36 nm² by 25 Å, with a dipole correction. Its k-mesh is 2×2 shifted for structures and 3×3 for energies, which are extrapolated from a Gaussian smearing of 0.2 eV. Each energy had a search for lower electronic states. rev-vdW-DF2's also tested for a magnet, and the other methods have spin only where it found one. Free molecules and solids were relaxed in rev-vdW-DF2 too, in cells and meshes of their own, and each method has one cutoff for them and the slab. Atoms count as bonded within 1.22 times the sum of their covalent radii plus 0.1 Å, and hollows of different stacking aren't told apart. Wavenumbers are with the slab held still, so by the reduced mass the stretch of a bond to one of its atoms is too low, by up to about half where that atom is much the lighter.", "search": "The learned potential PET-MAD relaxed 112 starts, which were made by docking it at random sites. It then tried 64 changes to the lowest. Another learned potential relaxed 144 more starts. DFT relaxed 5 of the proposed structures.", "known_errors": ["Against 9 binding energies of H, O and small molecules on Ru, Rh and Ir, derived from measurements, the mean absolute error was 0.33 eV (29% of the mean size) in rev-vdW-DF2, 0.49 (43%) in r²SCAN+rVV10, 0.33 (29%) in optB88-vdW and 0.29 (25%) in RPBE. In rev-vdW-DF2, all of them were too strong. RPBE's error is mostly that of NH₃ and two alkanes, which it binds too weakly or not at all. In rev-vdW-DF2, 7 differences between them of over 0.2 eV (0.61 on average) were 25% off, and 100% had the right sign. So rev-vdW-DF2 missed our pass mark (0.2 eV and 25%, with differences under 50% off and 85% right in sign). Trends between faces are barely tested. No measured case had a halogen, a precursor or a large ligand, or was on Mo or a compound.", "A random 75 early fragments were searched again, about three times as hard and from another seed. In rev-vdW-DF2 that found a state over 0.1 eV lower (3% of a mean formation energy) in 6 of them, by at most 0.8 eV. The larger ones among them had had about 50 to 65 starts on PET-MAD, where later ones have 112."], "first_starts_that_became_something_else_on_PET-MAD": {"SiCH3* + Br*": 22}, "formation_energy_eV": {"reaction": "CH4(g) + SiH4(g) + HBr(g) → SiBrCH3* + 3 H2(g)", "rev-vdW-DF2": -1.39, "r²SCAN+rVV10": -1.48, "optB88-vdW": -1.37, "RPBE": -0.59, "range": "0.89 eV, 74% of their mean size (0.11 eV without RPBE)", "signs": "agree"}, "in_rev-vdW-DF2": {"bonded": "Si to 2 Si", "bonds_to_the_slab_Å": {"Si5–Si(s)": [2.4, 2.4]}, "own_bonds_Å": {"C1–H2": 1.1, "C1–H3": 1.1, "C1–H4": 1.1, "C1–Si5": 1.88, "Si5–Br6": 2.3}, "bader_charge_e": -0.01, "bader_charges_e": {"C1": -0.71, "H2": 0.03, "H3": 0.03, "H4": 0.02, "Si5": 1.26, "Br6": -0.64}, "work_function_eV": {"clean": 4.95, "with_it": 4.77}, "largest_move_of_a_slab_atom_Å": 0.1, "wavenumbers_cm-1": "36 46 79 96 141 170 227 260 352 670 747 772 1212 1388 1393 2940 3024 3038", "poses_and_their_eV_above_it_on_the_structures_mesh": [["Si to 2 Si", 0.0], ["Si to 2 Si and 1 Ti", 0.08], ["Si to 1 Si and 1 Ti", 0.21], ["Si to 2 Si and 1 Ti", 0.28]], "structure_Å": "C1 0.00 0.00 2.68; H2 0.59 -0.67 3.31; H3 -0.76 0.50 3.30; H4 0.66 0.75 2.22; Si5 -0.87 -1.01 1.35; Br6 -2.11 -2.45 2.65; Si(s) -2.24 0.04 -0.32; Si(s) 0.36 -2.22 -0.32"}, "doubts": ["Some of these results are doubtful; see the notes after them."], "notes_on_the_results": {"doubts": ["In DFT 1 of its 5 starts didn't stay whole, and the lowest of those became SiCH3* + Br*, so this minimum may be a high and short-lived one, whose energy is no guide to how strongly the face binds it."]}, "run_times": ["a search for a fragment's poses with the learned potential PET-MAD (96 atoms): 644 s on 16 vCPUs (Intel Xeon).", "relaxations with a learned potential, and not DFT (96 atoms): 20 s on one shared H100.", "rev-vdW-DF2 relaxation of a slab, 6 runs (90 to 96 atoms): 52 to 342 s each on 16 vCPUs (AMD EPYC, Intel Xeon).", "rev-vdW-DF2 single point on a slab, with a search for lower electronic states, 4 runs (90 to 96 atoms): 31 to 375 s each on 16 vCPUs (AMD EPYC, Intel Xeon).", "r²SCAN+rVV10 single point on a slab, with a search for lower electronic states, 2 runs (90 to 96 atoms): 119 to 525 s each on 16 vCPUs (AMD EPYC, Intel Xeon).", "optB88-vdW single point on a slab, with a search for lower electronic states, 2 runs (90 to 96 atoms): 33 to 100 s each on 16 vCPUs (AMD EPYC, Intel Xeon).", "RPBE single point on a slab, with a search for lower electronic states, 2 runs (90 to 96 atoms): 44 to 51 s each on 16 vCPUs (AMD EPYC, Intel Xeon).", "rev-vdW-DF2 force constants of an adsorbate by finite differences in the DFT code (96 atoms): 1,159 s on 16 vCPUs (Intel Xeon)."]}